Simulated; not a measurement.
{"formula": "RbLi(NH2)2", "space_group": "Pnma", "property": "refractive index and optical absorption", "method": {"name": "r²SCAN+rVV10 by independent particles, moved to HSE06's gap, without excitons, local fields, phonons or spin–orbit coupling", "program": "dft", "known_error": "In our tests on 54 crystals with direct gaps over 1.2 eV, it missed the refractive index measured below the gap by 3% on average, while Abbe numbers were about a quarter too high, and absorption near the edge was often only half the measured."}, "notes": ["Local fields would lower the index and the absorption most for light polarised perpendicular to its chains.", "The remaining notes are on the crystal's structure and ground state.", "The gap in r²SCAN+rVV10 is typically 20 to 30% too narrow, by our tests."], "values": {"refractive_index_at_long_wavelengths": 1.65, "electronic_permittivity": 2.73, "refractive_index_at_589_nm": 1.67, "refractive_index_at_589_nm_by_polarisation": {"along a": 1.67, "along b": 1.67, "along c": 1.69}, "birefringence_at_long_wavelengths": 0.018, "birefringence_at_589_nm": 0.022, "abbe_number": 39, "onset_of_direct_absorption_at_1_per_μm_eV": 4.44, "onset_above_band_gap_eV": 0.33, "onset_of_direct_absorption_at_10_per_μm_eV": 6.38, "direct_absorption_at_589_nm_per_μm": 0, "efficiency_of_an_ideal_solar_cell_0.5_μm_thick_by_direct_absorption_percent": 0.0}, "structure": {"cell": {"a": 7.62, "b": 3.788, "c": 11.358}, "sites": [["Rb", "4c", 0.1282, 0.25, 0.2412], ["Li", "4c", 0.3837, 0.25, 0.5004], ["N", "4c", 0.1158, 0.25, 0.9092], ["N", "4c", 0.1564, 0.25, 0.6087], ["H", "4c", 0.1247, 0.25, 0.8193], ["H", "4c", 0.2442, 0.25, 0.9354], ["H", "8d", 0.092, 0.0418, 0.5707]], "relaxed_in": "r²SCAN+rVV10", "starting_structure": "a calculated one from the Materials Project"}, "ground_state": {"method": "r²SCAN+rVV10", "program": "dft", "energy_above_hull_meV_per_atom": 0, "magnetic_order": "none"}, "notes_on_the_results": {"notes": ["Every transition is moved up by 0.94 eV, which makes the least direct gap 4.11 eV, as in HSE06. That is also its band gap.", "The transition across r²SCAN+rVV10's least direct gap, at Γ, is weak: its Kane energy 2|p|²/m is 0.41 eV, as a mean over polarisations (0.00 along a, 1.2 along b and 0.00 along c). The first transition at that point whose mean Kane energy is 1 eV or more lies 2.32 eV higher.", "Direct absorption that is under 1 per μm, but can still matter in a thick piece, begins at the least direct gap of 4.11 eV.", "Some polarisation reaches 1 per μm at 4.16 eV, and at 4.65 eV all of them do, a spread of 0.50 eV. By axis, it is first reached at 4.65 eV along a, 4.16 eV along b and 4.45 eV along c.", "Up to 11 eV, the mean ε₂, smoothed, has peaks of 2.2 at 7.3 eV and 2.5 at 10.4 eV.", "The onsets share the error of HSE06's gap. In our tests on crystals other than halides to which it gave 4 to 6 eV, HSE06 missed 14 measured band gaps by 0.4 eV on average, nearly always too narrow, and 28 edges of absorption by as much, either way."]}, "run_times": {"this_property": ["HSE06 single point with band energies (32 atoms, 20 k-points, bands at 8 k-points): 30 s on 16 vCPUs (AMD EPYC).", "r²SCAN+rVV10 single point with independent-particle optics, 2 runs (32 atoms, 48 k-points): 23 s (1 k-point for the optics, 46 empty bands) and 6.2 min (79 empty bands) on 4 vCPUs (AMD EPYC).", "Together these used 34 vCPU-minutes."]}}